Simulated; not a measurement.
{"material": "amorphous Zr₂Al₂O₇", "defect": "Al vacancy", "method": "These results are calculated by density functional theory, in the hybrid HSE06 unless a key names another functional. The film is modelled by 6 periodic cells, with no surface, which were chosen from 8 for a low energy and a wide gap. First the learned potential PET-MAD-S 1.6 quenched them from the melt at about 60 K/ps, with springs to keep hot anions from pairing. r²SCAN then aged each by keeping whichever of over 100 local disturbances lowered it, and r²SCAN+rVV10 relaxed it to zero stress. Plain r²SCAN then relaxed its atoms once more. Each site is a random Al atom of a cell. The film only relaxes about the defect, and isn't melted or annealed with it. The search can move the defect by a bond or more, and to another place at each charge. Our plane-wave PAW DFT code relaxed each charge at fixed volume and spin, first in r²SCAN (500 eV) from distorted starts and from the neighbouring charges' structures, and then in HSE06 (450 eV) from the best of those, at Γ. Spin–orbit coupling and zero-point motion are left out. Charged cells have Kumagai and Oba's correction, and vertical levels that of Gake et al., both in our own code, with the film's dielectric constants from perturbation theory in r²SCAN, at Γ in one to three of its cells.", "known_error": "In our tests, mostly on vacancies, H and main-group guests in oxides and nitrides, a site's thermodynamic level in HSE06 moved by 0.05 eV in VASP at the same structures (root mean square), by 0.2 in a cell four times as large, and by 0.2 with 60% more starts, which moved a mean of six sites by 0.1. Most hardly moved, and a few by 1 eV or more. Those starts moved HSE06's vertical levels by 0.4 eV, and formation energies in both HSE06 and r²SCAN by 0.2, apart from two sites in Si₃N₄. Where we compared them, HSE06's gaps of such cells lay from about 1.5 eV under measured ones (SiO₂ and AlN) to about 1 over (Nb₂O₅), so whether a level near an edge is in a real film's gap isn't settled.", "check_against_measurements": "In HSE06, eleven vertical levels in amorphous oxides were 0.9 eV from measured absorption, photoemission and detrapping energies (root mean square), which misses our bar of 0.6, though an absorption also has the attraction that these leave out. The error in a change was 1.2 eV, against 2.1 for predicting none. HSE06's thermodynamic levels in two silicate glasses failed against redox potentials in melts: under 80% of pairs were in order, and changes were worse than predicting none. A melt compensates each charge and these cells don't, and the errors follow the defect's charge, by about 1 eV for each unit.", "definitions": "A level is the Fermi level at which two relaxed charges are equal in energy, whatever barrier lies between them. A vertical level keeps the atoms of its first charge, and has no attraction between electron and hole. Each method's edges are its own highest filled and lowest empty levels of the same cell with nothing added. They can be tail states, and they and the film's own traps can lie on the miscoordinated atoms that a fast quench leaves. U is the level at which a charge gains an electron less that at which it loses one. It is given only at sites where every carrier is on or beside the defect, so its mean needn't be the difference of the mean levels. A carrier counts as spread if under about half of it lies in a sphere of 15 atoms' volume. So small a cell can't hold a shallow, hydrogen-like state. A state with no unpaired electron is spin-restricted. Each method has its own state of each charge, which is the lowest that it found, except that one with a spread carrier has to be 0.7 eV lower to count, and one with a carrier trapped elsewhere 0.5 eV. Charges that weren't tried can be lower, as the film itself can trap further carriers. A bond is any contact within 0.45 Å of the covalent radii's sum that no third atom bridges at over 80°. Formation energies have the Fermi level at the method's own valence edge, and exchange atoms with fcc Al. They leave out what the glass itself gained, where undoing the defect shows a gain. An atom's spin or share is that in its Voronoi cell.", "charges_tried": ["−1", "−2", "−3"], "site": "2 of 6", "place_angstrom": [3.26, 8.27, 7.89], "bonds_of_the_Al_that_was_there_in_r2scan": "O at 1.81, O at 1.83, O at 1.85, O at 1.88, O at 1.89 Å", "the_host_cells_atoms_by_number_of_bonds_in_r2scan": {"Al": {"4": 7, "5": 10, "6": 3}, "O": {"2": 1, "3": 44, "4": 24, "5": 1}, "Zr": {"5": 1, "6": 4, "7": 10, "8": 5}}, "structure_before_relaxing_made_from_the_r2scan_host": {"lattice_angstrom": [[10.906, -0.056, -0.169], [-0.057, 10.584, 0.031], [-0.17, 0.031, 10.558]], "positions_angstrom": {"Al1": [3.55, 3.93, 9.39], "Al2": [6.1, 5.06, 1.66], "Al3": [6.37, 8.73, 8.16], "Al4": [2.34, 6.41, 5.36], "Al5": [7.37, 2.56, -0.12], "Al6": [9.19, 10.02, 7.3], "Al7": [7.34, 7.09, 10.39], "Al8": [6.21, 3.18, 7.43], "Al9": [3.85, 9.82, 2.45], "Al10": [1.69, 1.82, 9.35], "Al11": [5.55, 7.2, 3.31], "Al12": [10.15, 10.46, 10.35], "Al13": [8.52, 5.2, 7.94], "Al14": [10.39, 1.71, 5.35], "Al15": [9.75, 10.48, 2.83], "Al16": [2.32, 9.44, 0.17], "Al17": [3.51, 9.02, 5.2], "Al18": [0.51, 7.87, 9.12], "Al19": [1.7, 11.08, 6.83], "O20": [8.63, 7.05, 11.61], "O21": [9.28, 9.27, 5.56], "O22": [7.06, 4.76, 7.01], "O23": [3.32, 0.02, 4.25], "O24": [10.43, 8.75, 7.73], "O25": [4.67, 5.93, 2.3], "O26": [8.99, 6.41, 6.73], "O27": [6.18, 1.02, -0.25], "O28": [7.41, 1.8, 1.68], "O29": [6.36, 7.21, 7.3], "O30": [5.49, 0.22, 2.3], "O31": [6.04, 6.27, 0.26], "O32": [1.94, 3.55, 8.69], "O33": [9.99, 4.17, 8.03], "O34": [9.24, 3.93, 2.27], "O35": [2.39, 9.46, 6.8], "O36": [4.09, 9.04, 0.71], "O37": [6.7, 1.2, 4.71], "O38": [6.93, 7.88, 4.49], "O39": [4.21, 8.38, 3.57], "O40": [0.64, 4.02, 0.69], "O41": [9.15, 10.62, 1.08], "O42": [0.5, 9.16, -0.08], "O43": [4.7, 9.33, 8.39], "O44": [0.96, 0.86, 5.25], "O45": [6.14, 3.69, 0.49], "O46": [4.06, 6.75, 8.67], "O47": [0.84, 3.34, 3.15], "O48": [7.54, 2.78, 8.6], "O49": [1.65, 8.02, 4.74], "O50": [10.92, 3.38, 5.59], "O51": [9.26, 1.2, 6.61], "O52": [9.32, 6.59, 4.29], "O53": [0.67, 1.4, 7.9], "O54": [0.88, 6.72, 7.64], "O55": [3.35, 5.02, 0.09], "O56": [2.49, 0.24, 9.57], "O57": [-0.05, 6.53, 10.08], "O58": [3.41, 3.38, 2.35], "O59": [6.54, 8.3, 1.95], "O60": [11.32, 0.77, 2.28], "O61": [11.07, 1.51, 10.19], "O62": [7.11, 5.95, 2.95], "O63": [2.27, 8.2, 9.41], "O64": [4.89, 4.11, 8.3], "O65": [5.38, 5.88, 4.95], "O66": [2.07, 9.42, 2.02], "O67": [2.35, 6.92, 1.37], "O68": [2.64, 5.55, 3.83], "O69": [3.66, 2.33, 10.12], "O70": [8.97, 2.99, 10.47], "O71": [9.2, 0.17, 8.93], "O72": [9.46, 1.5, 3.8], "O73": [3.62, 7.45, 6.23], "O74": [7.02, 8.71, 9.83], "O75": [3.27, 2.56, 4.76], "O76": [5.43, 3.31, 5.74], "O77": [3.28, 1.29, 7.22], "O78": [8.42, 4.11, 4.71], "O79": [0.2, 5.95, 2.46], "O80": [8.19, 5.76, 9.53], "O81": [10.3, 8.76, 2.85], "O82": [5.84, 3.52, 2.98], "O83": [8.05, 9.89, 3.18], "O84": [5.15, 9.82, 5.7], "O85": [5.7, 1.45, 7.48], "O86": [7.44, 9.72, 7.21], "O87": [2.92, 5.02, 6.4], "O88": [0.59, 5.84, 5.43], "O89": [3.26, 0.96, 1.84], "Zr90": [4.24, 4.26, 4.19], "Zr91": [4.08, 6.97, 0.2], "Zr92": [8.42, 7.77, 2.87], "Zr93": [4.92, 5.83, 7.11], "Zr94": [7.63, 2.58, 3.56], "Zr95": [2.12, 1.52, 3.42], "Zr96": [1.18, 7.86, 2.78], "Zr97": [10.49, 2.47, 1.46], "Zr98": [7.51, 5.91, 5.24], "Zr99": [4.69, 1.32, 5.65], "Zr100": [6.97, 10.15, 1.22], "Zr101": [7.13, 9.82, 5.18], "Zr102": [10.48, 7.59, 5.98], "Zr103": [9.57, 2.16, 8.51], "Zr104": [4.47, 0.68, 8.89], "Zr105": [0.96, 4.65, 7.22], "Zr106": [4.93, 2.12, 1.46], "Zr107": [10.36, 4.63, 3.93], "Zr108": [2.13, 4.92, 1.82], "Zr109": [9.77, 5.38, 10.95]}}, "gap_in_hse06_ev": 5.45, "gap_in_r2scan_ev": 4.21, "levels": [{"charges": "−1/−2", "above_valence_edge_in_hse06_ev": 1.99, "below_conduction_edge_in_hse06_ev": 3.46, "above_valence_edge_in_r2scan_ev": 0.96}, {"charges": "−2/−3", "above_valence_edge_in_hse06_ev": 1.84, "below_conduction_edge_in_hse06_ev": 3.6, "above_valence_edge_in_r2scan_ev": 1.11}, {"charges": "−1/−3", "above_valence_edge_in_hse06_ev": 1.92, "below_conduction_edge_in_hse06_ev": 3.53, "above_valence_edge_in_r2scan_ev": 1.04}], "vertical_levels": [{"from_charge": "−2", "to_charge": "−3", "above_valence_edge_in_hse06_ev": 3.81, "below_conduction_edge_in_hse06_ev": 1.64}], "u_by_charge_in_hse06_ev": {"−2": -0.15}, "states_in_hse06": [{"charge": "−1", "unpaired_electrons": 0, "carriers": "on or beside the defect", "lowest_of_the_charges_tried_at_fermi_levels": "below 1.92 eV", "formation_energy_in_r2scan_ev": 11.32, "correction_included_in_hse06_ev": 0.25, "new_bonds_between_anions": ["O24–O35 at 1.45 Å"], "other_minima": [{"uncorrected_energy_over_this_in_hse06_ev": 0.54, "unpaired_electrons": 2, "carriers": "some trapped elsewhere in the film"}], "unpaired_electrons_tried_in_either_method": [0, 2], "starts": {"HSE06": 3, "r²SCAN": 25}, "largest_force_ev_per_angstrom": 0.023, "relaxed_positions_of_atoms_that_moved_over_0.15_angstrom": {"Al1": [3.56, 4.2, 9.33], "Al2": [6.01, 5.13, 1.53], "Al3": [6.46, 8.78, 8.29], "Al6": [9.11, 10.21, 7.25], "Al7": [7.32, 7.26, 10.65], "Al10": [1.74, 1.99, 9.45], "Al11": [5.52, 6.87, 3.5], "Al13": [8.45, 5.36, 8.03], "Al14": [10.39, 1.85, 5.27], "Al17": [3.72, 8.84, 4.93], "Al18": [0.63, 7.79, 9.23], "Al19": [1.44, 11.11, 6.86], "O20": [8.75, 6.96, 11.73], "O23": [3.39, -0.11, 4.12], "O24": [10.61, 9.05, 7.74], "O25": [4.65, 5.59, 2.56], "O26": [8.85, 6.58, 6.79], "O28": [7.62, 1.82, 1.63], "O29": [6.21, 7.2, 7.61], "O31": [5.91, 6.42, 0.29], "O32": [1.88, 3.75, 8.75], "O35": [0.74, 9.36, 6.94], "O39": [4.45, 8.29, 3.38], "O43": [4.91, 9.38, 8.68], "O46": [3.62, 6.08, 8.82], "O49": [1.89, 8.07, 4.55], "O53": [0.73, 1.64, 7.94], "O54": [0.61, 6.77, 7.7], "O55": [3.51, 4.88, 0.37], "O58": [3.3, 3.19, 2.46], "O59": [6.9, 8.34, 1.63], "O63": [2.31, 8.12, 9.57], "O65": [5.44, 5.75, 5.03], "O67": [2.44, 6.84, 1.48], "O68": [2.62, 5.35, 3.91], "O69": [3.56, 2.43, 10.0], "O73": [3.67, 7.43, 6.03], "O74": [7.33, 8.81, 9.82], "O75": [3.29, 2.42, 4.86], "O76": [5.57, 3.16, 5.63], "O77": [3.22, 0.55, 7.0], "O80": [8.13, 5.86, 9.65], "O82": [5.73, 3.18, 2.97], "O85": [5.5, 1.49, 7.48], "O88": [0.59, 6.01, 5.41], "Zr90": [4.29, 4.09, 4.21], "Zr91": [3.88, 7.01, 0.05], "Zr93": [4.73, 6.01, 7.2], "Zr98": [7.54, 5.75, 5.26], "Zr99": [4.71, 1.17, 5.63], "Zr100": [7.08, 10.25, 1.1], "Zr104": [4.36, 0.55, 8.86]}}, {"charge": "−2", "unpaired_electrons": 1, "carriers": "on or beside the defect", "formation_energy_in_r2scan_ev": 12.27, "correction_included_in_hse06_ev": 0.69, "atoms_with_most_spin": [{"atom": "O35", "spin": 0.63, "from_where_the_vacancy_was_made_angstrom": 2.8, "bonds": "Al at 1.80, Zr at 2.19 Å"}, {"atom": "O24", "spin": 0.37, "from_where_the_vacancy_was_made_angstrom": 4.0, "bonds": "Al at 1.85, Al at 1.89, Zr at 2.14 Å"}], "other_minima": [{"uncorrected_energy_over_this_in_hse06_ev": 0.22, "unpaired_electrons": 1, "carriers": "some trapped elsewhere in the film"}], "unpaired_electrons_tried_in_either_method": [1], "starts": {"HSE06": 3, "r²SCAN": 14}, "largest_force_ev_per_angstrom": 0.017, "relaxed_positions_of_atoms_that_moved_over_0.15_angstrom": {"Al1": [3.55, 4.2, 9.32], "Al2": [5.99, 5.16, 1.5], "Al7": [7.3, 7.27, 10.65], "Al9": [3.93, 9.78, 2.32], "Al10": [1.74, 1.98, 9.42], "Al11": [5.52, 6.87, 3.5], "Al13": [8.44, 5.35, 8.02], "Al17": [3.72, 8.83, 4.92], "Al19": [1.44, 11.05, 6.84], "O20": [8.73, 6.97, 11.72], "O23": [3.39, -0.11, 4.12], "O24": [10.16, 8.68, 7.92], "O25": [4.65, 5.57, 2.56], "O26": [8.86, 6.5, 6.75], "O28": [7.59, 1.82, 1.63], "O29": [6.2, 7.2, 7.61], "O31": [5.89, 6.44, 0.26], "O32": [1.89, 3.74, 8.74], "O35": [0.88, 9.34, 6.82], "O39": [4.46, 8.28, 3.37], "O43": [4.88, 9.38, 8.66], "O46": [3.62, 6.07, 8.78], "O49": [1.92, 8.05, 4.52], "O53": [0.73, 1.62, 7.92], "O54": [0.68, 6.7, 7.73], "O55": [3.51, 4.9, 0.35], "O58": [3.29, 3.19, 2.44], "O59": [6.9, 8.34, 1.63], "O63": [2.25, 8.11, 9.56], "O65": [5.45, 5.74, 5.01], "O67": [2.43, 6.85, 1.47], "O68": [2.61, 5.35, 3.89], "O69": [3.56, 2.43, 10.01], "O73": [3.68, 7.41, 6.02], "O74": [7.29, 8.83, 9.83], "O75": [3.28, 2.41, 4.84], "O76": [5.54, 3.16, 5.65], "O77": [3.22, 0.61, 7.01], "O80": [8.12, 5.87, 9.64], "O82": [5.71, 3.14, 3.0], "O85": [5.53, 1.47, 7.47], "O88": [0.59, 6.02, 5.42], "Zr90": [4.28, 4.1, 4.21], "Zr91": [3.84, 7.02, 0.0], "Zr93": [4.74, 5.98, 7.18], "Zr98": [7.56, 5.76, 5.26], "Zr99": [4.71, 1.17, 5.63], "Zr100": [7.08, 10.25, 1.09], "Zr104": [4.37, 0.56, 8.85]}}, {"charge": "−3", "unpaired_electrons": 0, "lowest_of_the_charges_tried_at_fermi_levels": "above 1.92 eV", "formation_energy_in_r2scan_ev": 13.39, "correction_included_in_hse06_ev": 1.32, "unpaired_electrons_tried_in_either_method": [0], "starts": {"HSE06": 2, "r²SCAN": 9}, "largest_force_ev_per_angstrom": 0.026, "relaxed_positions_of_atoms_that_moved_over_0.15_angstrom": {"Al1": [3.53, 4.18, 9.3], "Al2": [5.97, 5.17, 1.48], "Al7": [7.3, 7.27, 10.66], "Al9": [3.96, 9.77, 2.31], "Al11": [5.53, 6.85, 3.5], "Al13": [8.46, 5.38, 8.01], "Al17": [3.71, 8.81, 4.89], "Al19": [1.47, 10.96, 6.77], "O20": [8.74, 6.97, 11.73], "O23": [3.39, -0.12, 4.12], "O24": [10.05, 8.63, 8.04], "O25": [4.63, 5.55, 2.56], "O28": [7.62, 1.81, 1.63], "O29": [6.17, 7.19, 7.63], "O31": [5.88, 6.45, 0.25], "O32": [1.87, 3.7, 8.72], "O33": [9.91, 4.28, 8.1], "O35": [1.06, 9.29, 6.6], "O37": [6.75, 1.05, 4.74], "O39": [4.52, 8.29, 3.36], "O43": [4.84, 9.37, 8.65], "O44": [0.96, 1.03, 5.18], "O46": [3.59, 6.06, 8.76], "O49": [2.02, 7.96, 4.34], "O50": [10.85, 3.52, 5.62], "O52": [9.27, 6.45, 4.21], "O54": [0.67, 6.69, 7.83], "O55": [3.53, 4.89, 0.33], "O57": [0.0, 6.57, 10.32], "O58": [3.3, 3.17, 2.42], "O59": [6.91, 8.34, 1.63], "O62": [7.01, 5.94, 2.8], "O63": [2.21, 8.12, 9.58], "O65": [5.45, 5.73, 5.01], "O67": [2.46, 6.83, 1.46], "O68": [2.6, 5.25, 3.9], "O69": [3.56, 2.42, 9.99], "O73": [3.67, 7.39, 6.0], "O74": [7.25, 8.83, 9.84], "O75": [3.31, 2.39, 4.82], "O76": [5.55, 3.15, 5.65], "O77": [3.24, 0.67, 7.02], "O80": [8.13, 5.89, 9.64], "O82": [5.72, 3.11, 3.0], "O84": [5.17, 9.68, 5.63], "O88": [0.59, 6.08, 5.47], "Zr90": [4.3, 4.07, 4.21], "Zr91": [3.82, 7.02, -0.04], "Zr93": [4.73, 5.97, 7.16], "Zr96": [1.12, 7.87, 2.61], "Zr98": [7.59, 5.76, 5.27], "Zr99": [4.71, 1.15, 5.63], "Zr100": [7.09, 10.24, 1.09], "Zr102": [10.6, 7.83, 6.18], "Zr104": [4.38, 0.57, 8.84], "Zr105": [0.93, 4.81, 7.26]}}]}